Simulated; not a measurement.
{"material": "amorphous HfAl₂O₅", "defect": "Al vacancy", "method": "These results are calculated by density functional theory, in the hybrid HSE06 unless a key names another functional. The film is modelled by 6 periodic cells, with no surface, which were chosen from 8 for a low energy and a wide gap. First the learned potential PET-MAD-S 1.6 quenched them from the melt at about 70 K/ps, with springs to keep hot anions from pairing. r²SCAN then aged each by keeping whichever of over 100 local disturbances lowered it, and r²SCAN+rVV10 relaxed it to zero stress. Plain r²SCAN then relaxed its atoms once more. Each site is a random Al atom of a cell. The film only relaxes about the defect, and isn't melted or annealed with it. The search can move the defect by a bond or more, and to another place at each charge. Our plane-wave PAW DFT code relaxed each charge at fixed volume and spin, first in r²SCAN (500 eV) from distorted starts and from the neighbouring charges' structures, and then in HSE06 (450 eV) from the best of those, at the k-point (¼, ¼, ¼), with Γ too for the band edges. Spin–orbit coupling and zero-point motion are left out. Charged cells have Kumagai and Oba's correction, and vertical levels that of Gake et al., both in our own code, with the film's dielectric constants from perturbation theory in r²SCAN, at Γ in one to three of its cells.", "known_error": "In our tests, mostly on vacancies, H and main-group guests in oxides and nitrides, a site's thermodynamic level in HSE06 moved by 0.05 eV in VASP at the same structures (root mean square), by 0.2 in a cell four times as large, and by 0.2 with 60% more starts, which moved a mean of six sites by 0.1. Most hardly moved, and a few by 1 eV or more. Those starts moved HSE06's vertical levels by 0.4 eV, and formation energies in both HSE06 and r²SCAN by 0.2, apart from two sites in Si₃N₄. Where we compared them, HSE06's gaps of such cells lay from about 1.5 eV under measured ones (SiO₂ and AlN) to about 1 over (Nb₂O₅), so whether a level near an edge is in a real film's gap isn't settled.", "check_against_measurements": "In HSE06, eleven vertical levels in amorphous oxides were 0.9 eV from measured absorption, photoemission and detrapping energies (root mean square), which misses our bar of 0.6, though an absorption also has the attraction that these leave out. The error in a change was 1.2 eV, against 2.1 for predicting none. HSE06's thermodynamic levels in two silicate glasses failed against redox potentials in melts: under 80% of pairs were in order, and changes were worse than predicting none. A melt compensates each charge and these cells don't, and the errors follow the defect's charge, by about 1 eV for each unit.", "definitions": "A level is the Fermi level at which two relaxed charges are equal in energy, whatever barrier lies between them. A vertical level keeps the atoms of its first charge, and has no attraction between electron and hole. Each method's edges are its own highest filled and lowest empty levels of the same cell with nothing added. They can be tail states, and they and the film's own traps can lie on the miscoordinated atoms that a fast quench leaves. U is the level at which a charge gains an electron less that at which it loses one. It is given only at sites where every carrier is on or beside the defect, so its mean needn't be the difference of the mean levels. A carrier counts as spread if under about half of it lies in a sphere of 15 atoms' volume. So small a cell can't hold a shallow, hydrogen-like state. A state with no unpaired electron is spin-restricted. Each method has its own state of each charge, which is the lowest that it found, except that one with a spread carrier has to be 0.7 eV lower to count, and one with a carrier trapped elsewhere 0.5 eV. Charges that weren't tried can be lower, as the film itself can trap further carriers. A bond is any contact within 0.45 Å of the covalent radii's sum that no third atom bridges at over 80°. Formation energies have the Fermi level at the method's own valence edge, and exchange atoms with fcc Al. They leave out what the glass itself gained, where undoing the defect shows a gain. An atom's spin or share is that in its Voronoi cell.", "charges_tried": ["−1", "−2", "−3"], "site": "3 of 6", "place_angstrom": [3.35, 7.82, 2.44], "bonds_of_the_Al_that_was_there_in_r2scan": "O at 1.78, O at 1.80, O at 1.84, O at 1.85, O at 1.92 Å", "the_host_cells_atoms_by_number_of_bonds_in_r2scan": {"Al": {"4": 9, "5": 15, "6": 4}, "Hf": {"6": 4, "7": 8, "8": 2}, "O": {"2": 1, "3": 47, "4": 22}}, "structure_before_relaxing_made_from_the_r2scan_host": {"lattice_angstrom": [[10.481, 0.263, -0.038], [0.264, 10.59, -0.136], [-0.039, -0.135, 10.837]], "positions_angstrom": {"Al1": [2.54, 3.18, 4.39], "Al2": [7.61, 3.88, 3.61], "Al3": [4.09, 4.8, 6.17], "Al4": [2.14, 8.14, 10.09], "Al5": [4.67, 5.15, 3.28], "Al6": [9.76, 1.92, 10.57], "Al7": [1.59, 0.49, 8.94], "Al8": [3.72, 10.26, 3.5], "Al9": [9.7, 6.68, 6.04], "Al10": [6.31, 9.16, 2.06], "Al11": [3.95, 3.42, 10.56], "Al12": [9.69, 4.06, 1.84], "Al13": [10.24, 7.91, 8.89], "Al14": [7.59, 6.3, 1.47], "Al15": [4.96, 1.39, 8.42], "Al16": [0.6, 8.87, 3.81], "Al17": [2.54, 2.82, 7.79], "Al18": [7.03, 5.8, 5.54], "Al19": [2.71, 5.88, 8.88], "Al20": [9.65, 8.5, 0.91], "Al21": [8.26, 8.24, 3.76], "Al22": [1.1, 8.61, 6.72], "Al23": [0.82, 0.79, 4.53], "Al24": [1.73, 5.48, 1.15], "Al25": [1.81, 6.0, 4.28], "Al26": [3.59, 10.35, 6.35], "Al27": [10.05, 3.88, 5.13], "Hf28": [7.59, 8.49, 7.12], "Hf29": [4.67, 6.72, 10.85], "Hf30": [1.92, 1.95, 1.38], "Hf31": [9.55, 1.03, 7.12], "Hf32": [7.17, 3.52, 10.49], "Hf33": [4.58, 7.74, 7.24], "Hf34": [7.5, 0.05, 9.79], "Hf35": [8.48, 0.85, 2.29], "Hf36": [7.74, 6.49, 9.3], "Hf37": [5.11, 1.92, 2.23], "Hf38": [4.42, 10.18, 0.06], "Hf39": [10.28, 4.29, 8.42], "Hf40": [7.05, 3.12, 7.06], "Hf41": [6.4, 0.3, 5.38], "O42": [5.92, 7.19, 5.9], "O43": [7.96, 4.56, 1.71], "O44": [9.86, 8.2, 7.03], "O45": [2.31, 8.97, 3.36], "O46": [3.54, 5.99, 7.27], "O47": [9.78, 6.16, 9.02], "O48": [5.51, 3.45, 0.78], "O49": [1.46, 7.47, 8.39], "O50": [1.8, 4.37, 8.51], "O51": [10.19, 2.38, 1.48], "O52": [0.83, 7.2, 5.14], "O53": [5.82, 8.59, 0.39], "O54": [3.98, 3.45, 3.28], "O55": [5.61, 10.54, 9.31], "O56": [8.08, 6.46, 7.06], "O57": [5.83, 0.27, 1.38], "O58": [9.23, 0.88, 9.25], "O59": [10.29, 5.06, 6.48], "O60": [0.83, 10.07, 7.77], "O61": [8.57, 6.69, 4.64], "O62": [2.51, 3.87, 0.84], "O63": [0.13, 5.12, 1.5], "O64": [9.0, 2.91, 7.6], "O65": [8.76, 10.03, 0.68], "O66": [7.3, 4.57, 8.74], "O67": [1.02, 1.2, 10.51], "O68": [7.99, 1.82, 0.42], "O69": [9.35, 3.62, 10.21], "O70": [10.23, 0.31, 3.19], "O71": [5.78, 4.56, 6.37], "O72": [2.15, 6.3, 10.61], "O73": [7.14, 7.6, 2.54], "O74": [0.38, 8.28, 10.57], "O75": [5.58, 1.7, 6.75], "O76": [7.02, 2.29, 3.01], "O77": [7.91, 10.47, 7.52], "O78": [7.94, 1.5, 5.73], "O79": [4.77, 8.89, 3.0], "O80": [2.9, 8.75, 6.54], "O81": [3.98, 2.82, 8.86], "O82": [4.47, 6.33, 1.99], "O83": [0.94, 2.09, 8.15], "O84": [2.09, 6.49, 2.61], "O85": [7.81, 9.14, 5.25], "O86": [3.59, 5.64, 4.64], "O87": [0.47, 9.8, 5.34], "O88": [3.74, 1.65, 11.16], "O89": [6.23, 7.64, 8.49], "O90": [0.09, 1.95, 5.62], "O91": [8.02, 4.15, 5.43], "O92": [2.73, 9.84, 9.73], "O93": [4.16, 5.06, 9.86], "O94": [9.83, 8.37, 2.75], "O95": [8.5, 8.55, 9.11], "O96": [3.12, 0.86, 7.83], "O97": [5.28, 9.72, 6.41], "O98": [4.96, 0.77, 4.01], "O99": [6.61, 2.11, 9.07], "O100": [3.21, 0.46, 2.07], "O101": [6.57, 5.88, 0.04], "O102": [3.09, 3.32, 6.12], "O103": [1.64, 2.03, 3.42], "O104": [3.3, 8.44, 0.77], "O105": [1.22, 4.37, 4.44], "O106": [2.6, 0.41, 5.05], "O107": [7.59, 10.04, 3.11], "O108": [8.67, 7.14, 0.4], "O109": [3.78, 7.56, 9.22], "O110": [6.33, 5.11, 3.8], "O111": [9.38, 3.67, 3.52]}}, "gap_in_hse06_ev": 5.73, "gap_in_r2scan_ev": 4.53, "levels": [{"charges": "−1/−2", "above_valence_edge_in_hse06_ev": 1.83, "below_conduction_edge_in_hse06_ev": 3.9, "above_valence_edge_in_r2scan_ev": 0.73}, {"charges": "−2/−3", "above_valence_edge_in_hse06_ev": 1.77, "below_conduction_edge_in_hse06_ev": 3.96, "above_valence_edge_in_r2scan_ev": 1.04}, {"charges": "−1/−3", "above_valence_edge_in_hse06_ev": 1.8, "below_conduction_edge_in_hse06_ev": 3.93, "above_valence_edge_in_r2scan_ev": 0.89}], "vertical_levels": [{"from_charge": "−2", "to_charge": "−3", "above_valence_edge_in_hse06_ev": 3.76, "below_conduction_edge_in_hse06_ev": 1.97}], "u_by_charge_in_hse06_ev": {"−2": -0.06}, "states_in_hse06": [{"charge": "−1", "unpaired_electrons": 0, "carriers": "on or beside the defect", "lowest_of_the_charges_tried_at_fermi_levels": "below 1.80 eV", "formation_energy_in_r2scan_ev": 11.26, "correction_included_in_hse06_ev": 0.26, "new_bonds_between_anions": ["O79–O98 at 1.47 Å"], "other_minima": [{"uncorrected_energy_over_this_in_hse06_ev": 0.4, "unpaired_electrons": 2, "carriers": "some trapped elsewhere in the film"}], "unpaired_electrons_tried_in_either_method": [0, 2], "starts": {"HSE06": 4, "r²SCAN": 24}, "largest_force_ev_per_angstrom": 0.048, "relaxed_positions_of_atoms_that_moved_over_0.15_angstrom": {"Al1": [2.53, 2.61, 4.63], "Al5": [4.55, 4.91, 3.33], "Al8": [3.24, 10.47, 3.46], "Al12": [9.77, 4.26, 1.86], "Al16": [0.95, 7.99, 3.49], "Al23": [0.46, 0.46, 4.35], "Al24": [1.96, 5.56, 1.37], "Al25": [1.88, 5.73, 4.42], "Al27": [10.18, 3.8, 5.07], "Hf29": [4.42, 6.72, 11.12], "Hf35": [8.12, 0.84, 2.2], "Hf37": [5.03, 1.95, 2.08], "Hf41": [6.53, 0.24, 5.57], "O45": [1.8, 9.51, 3.54], "O51": [10.36, 2.69, 1.36], "O53": [5.7, 8.55, 0.61], "O54": [3.96, 3.14, 3.44], "O60": [0.79, 9.99, 7.91], "O63": [0.27, 5.27, 1.49], "O65": [8.63, 9.99, 0.58], "O70": [9.72, 0.69, 3.11], "O76": [6.89, 2.37, 3.01], "O79": [5.0, 9.71, 3.5], "O82": [4.0, 5.7, 1.89], "O84": [1.87, 6.61, 2.9], "O86": [3.62, 5.5, 4.71], "O87": [0.25, 9.94, 5.55], "O90": [0.19, 1.88, 5.51], "O97": [5.32, 9.68, 6.55], "O98": [5.14, 0.51, 3.92], "O100": [3.34, 0.47, 2.0], "O103": [1.67, 1.57, 3.38], "O105": [1.37, 4.05, 4.38], "O106": [2.94, 0.74, 5.18], "O111": [9.38, 3.85, 3.51]}}, {"charge": "−2", "unpaired_electrons": 1, "carriers": "on or beside the defect", "formation_energy_in_r2scan_ev": 12.0, "correction_included_in_hse06_ev": 0.78, "atoms_with_most_spin": [{"atom": "O79", "spin": 0.6, "from_where_the_vacancy_was_made_angstrom": 2.3, "bonds": "Al at 1.79, Al at 1.83 Å"}, {"atom": "O98", "spin": 0.4, "from_where_the_vacancy_was_made_angstrom": 4.2, "bonds": "Hf at 2.06, Al at 2.08, Hf at 2.20 Å"}], "other_minima": [{"uncorrected_energy_over_this_in_hse06_ev": 0.43, "unpaired_electrons": 1}], "unpaired_electrons_tried_in_either_method": [1], "starts": {"HSE06": 3, "r²SCAN": 18}, "largest_force_ev_per_angstrom": 0.02, "relaxed_positions_of_atoms_that_moved_over_0.15_angstrom": {"Al1": [2.55, 2.65, 4.58], "Al5": [4.57, 4.94, 3.32], "Al8": [3.52, 10.3, 3.5], "Al12": [9.79, 4.25, 1.85], "Al16": [0.99, 8.06, 3.48], "Al23": [0.6, 0.48, 4.33], "Al24": [1.98, 5.56, 1.37], "Al25": [1.91, 5.79, 4.42], "Al27": [10.23, 3.81, 5.06], "Hf29": [4.44, 6.72, 11.09], "Hf35": [8.17, 0.83, 2.21], "O45": [1.89, 9.54, 3.5], "O51": [10.33, 2.67, 1.35], "O53": [5.72, 8.54, 0.57], "O54": [3.97, 3.2, 3.44], "O63": [0.3, 5.25, 1.49], "O65": [8.66, 9.99, 0.57], "O70": [9.77, 0.67, 3.13], "O79": [4.91, 9.19, 3.36], "O82": [4.0, 5.72, 1.88], "O84": [1.87, 6.65, 2.89], "O87": [0.27, 9.94, 5.5], "O90": [0.18, 1.88, 5.52], "O103": [1.59, 1.77, 3.35], "O105": [1.39, 4.13, 4.44], "O106": [2.81, 0.7, 5.13], "O111": [9.4, 3.88, 3.52]}}, {"charge": "−3", "unpaired_electrons": 0, "lowest_of_the_charges_tried_at_fermi_levels": "above 1.80 eV", "formation_energy_in_r2scan_ev": 13.03, "correction_included_in_hse06_ev": 1.51, "unpaired_electrons_tried_in_either_method": [0], "starts": {"HSE06": 2, "r²SCAN": 10}, "largest_force_ev_per_angstrom": 0.016, "relaxed_positions_of_atoms_that_moved_over_0.15_angstrom": {"Al1": [2.57, 2.63, 4.55], "Al5": [4.55, 4.98, 3.29], "Al8": [3.46, 10.11, 3.45], "Al10": [6.14, 9.09, 2.25], "Al12": [9.8, 4.28, 1.83], "Al16": [0.93, 8.02, 3.46], "Al23": [0.55, 0.48, 4.31], "Al24": [1.98, 5.57, 1.34], "Al25": [1.91, 5.79, 4.42], "Al27": [10.25, 3.82, 5.05], "Hf29": [4.43, 6.75, 11.08], "Hf35": [8.1, 0.79, 2.19], "O45": [1.79, 9.53, 3.46], "O51": [10.35, 2.71, 1.35], "O53": [5.71, 8.55, 0.58], "O54": [3.88, 3.27, 3.38], "O63": [0.28, 5.29, 1.44], "O65": [8.68, 10.0, 0.53], "O70": [9.7, 0.69, 3.15], "O76": [7.05, 2.45, 2.87], "O79": [4.79, 9.03, 3.34], "O82": [3.98, 5.74, 1.85], "O84": [1.85, 6.63, 2.88], "O87": [0.28, 9.96, 5.52], "O98": [5.26, 1.03, 4.06], "O103": [1.54, 1.78, 3.36], "O105": [1.41, 4.13, 4.45], "O106": [2.88, 0.64, 5.04], "O107": [7.53, 9.88, 3.09], "O111": [9.43, 3.97, 3.52]}}]}